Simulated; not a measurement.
{"property": "core-level binding energies and their shifts (XPS)", "surface": "bare NiSi(010), in the setting Pnma, whose b is the shortest axis", "species": "Pt(MeCp)Me3 (trimethyl(methylcyclopentadienyl)platinum), adsorbed whole. Its Pt is bonded to 1 Si of the surface; 1 of its C is bonded to 1 Si of the surface. Within the adsorbate 3 Pt–C bonds opened.", "structure_from": "r²SCAN+rVV10 in our DFT code relaxed it, after a search with a learned potential. It's the lowest structure found in which the adsorbate stays whole, but the search also met a lower product of a reaction. In that functional it lies at -1.73 eV from the clean slab and the free adsorbate.", "series": ["Core levels after adsorption of Pt(MeCp)Me3 on bare silicides and aluminides, changing the compound"], "slab": "The slab was cut from the bulk crystal, with 5 atomic layers. The lowest 2 are held at the bulk's places. Here its cell has 40 Ni, 40 Si, Pt, 9 C and 16 H in all, on 1.13 nm², which makes 0.89 of the added species per nm². This five-layer slab takes a (1×2) distortion of up to 0.5 Å, which is calculated and not a measured one, and an adsorbate can change it. The clean face is metastable, as a rearranged form of a slab of 80 atoms lies about 0.1 eV lower in r²SCAN+rVV10.", "definition": "A binding energy is the energy that takes one electron out of that atom's core shell, with the other electrons relaxed and the nuclei held, as in the main line of an X-ray photoelectron spectrum (XPS). It counts from the Fermi level. For a shift from a gas, the clean face's work function is added. A shift is this line less the other, so that a positive one is a higher binding energy. Its initial-state part is the change in the depth of the shell's Kohn–Sham level without a hole, and its final-state part is the rest, which is negative where the hole is better screened. Satellites, multiplets and vibrations are left out.", "method": "Plane-wave PAW DFT in VASP 6.6.1, in r²SCAN, RPBE and PBEsol, all on that one structure, with a cutoff of 450 eV, real-space projectors, Gaussian smearing of 0.15 eV, a shifted 3×3 mesh, and the Coulomb kernel cut off across the vacuum. The PAW files are Ni, Si_GW, Pt, C and H. Each energy is the difference of two self-consistent total energies, with and without the hole (ΔSCF). The hole is spherical and has no spin, and the rest of the core is frozen. The runs have no spin. The electron goes to the Fermi level. Our own classical correction, for a charge and its mirror image with the calculated dipole, takes out the repulsion of the hole's periodic images. Charges are Bader's, from critic2, and count the hole's own. They're only a rough guide to a shift, since a hole makes its atom's basin swell, and the border between two atoms of one element moves easily. So a species' gain of Bader electrons overstates what the hole draws from the slab, most of all where its atom is bonded to the surface. A bond here is a distance within about 0.4 Å of the sum of two covalent radii.", "scale": "The calculation gives only differences, so each functional is made to match one measured line of each element, which no shift depends on: Pt 4f7/2 at 71.07 eV from the Fermi level in platinum (as given by NIST Technical Note 1289); C 1s at 290.84 eV in CH4 gas (as given by Wang and Chong, 2025); Si 2p3/2 at 107.1 eV in SiH4 gas (our estimate from the 107.3 eV that Ozaki et al., 2016 give for Si 2p, which we take for the doublet's centre); Ni 2p3/2 at 852.8 eV from the Fermi level in NiAl (as given by Hsu et al., 1988).", "known_errors": "Our lab check was on faces of metals, clean and with atoms or small molecules. r²SCAN missed 19 measured shifts of the substrate's own top atoms by 0.07 eV on average, or 20% of their mean size (RPBE by 0.06 eV and PBEsol by 0.06 eV), and by 0.1 at most, and had the right sign in 15 of the 15 of 0.2 eV or more. It missed 34 binding energies by 0.20 eV on average, or 0.05% (RPBE by 0.26 eV and PBEsol by 0.27 eV), and by 0.7 at most. In a change of those from one species or surface to another it missed by 0.29 eV, or 23% of the changes' mean size. That met our own marks. It had no case like this one, with such a species on this sort of substrate, so these values' errors may be larger. A transition metal's own line in a compound is less sure: r²SCAN missed 6 measured shifts of Ti, Cr, Fe and Co between gases by 0.45 eV on average, or 18% (HSE06 by 0.30 eV). The scale of Pt and Ni is set in a metallic crystal, and carries over to other materials less well. On such scales r²SCAN's binding energies of gases were off from measurements by -0.1 to +0.1 eV for Sn, -1.2 to -0.3 eV for Ti, -1.1 to -0.3 eV for Cr, +0.3 to +0.4 eV for Fe and +0.2 to +0.9 eV for Co (at most 0.3%), and no other element was tested. A distance between such a line and another element's has that error too, and shifts between like compounds should be surer. On the molecules by which we chose the PAW files, r²SCAN's shifts differed on average from those of all-electron PySCF, whose whole core relaxes, by 0.03 eV for Pt (2%; 3 molecules; 0.05 eV in the final-state part alone), 0.05 eV for C (1%; 10 molecules; 0.03 eV in the final-state part alone), 0.18 eV for Si (7%; 6 molecules; 0.11 eV in the final-state part alone) and 0.08 eV for Ni (8%; 3 molecules; 0.23 eV in the final-state part alone). In tests on Al, Cu or Ru, a line moved by 0.02 eV on average and 0.07 at most with the holes twice as far apart, at the same coverage (6 holes, in PBEsol); by 0.01 eV on average and 0.02 at most with a finer k-mesh (6 holes, in PBEsol); by 0.04 eV on average and 0.14 at most with a cutoff of 600 eV and exact projectors (6 holes, in r²SCAN). At the top of a tall species the holes' distance moved one by 0.11 eV. No thicker slab of a metal was tested. No shift of a surface species from a free molecule was checked against measurements, and such a one also has the error of the face's vacuum level. The lines are for this coverage, and include the field of the species in the other cells. In three PBEsol tests outside metals, a quarter of the coverage moved a line by 0.14 to 0.37 eV, or 14 to 27% of the species' change to the vacuum level. A line also depends on its structure: bonds 0.02 Å shorter moved one molecule's Hf 4f by 0.22 eV.", "doubts_on_the_structure": ["It counts as whole, but has 4 Pt–C bonds stretched by over 18%, and so has gone part of the way to a reaction."], "substrate": {"about": "Its own lines are of a hole in a supercell of 96 atoms of the bulk crystal, at the slab's calculated lattice. The scales' crystals have lattices of their own, so even a pure metal's line can differ a little from the one that sets its scale.", "binding_energy_eV": {"Ni 2p3/2": {"r²SCAN": 853.74, "RPBE": 853.68, "PBEsol": 853.66}, "Si 2p3/2": {"r²SCAN": 99.57, "RPBE": 99.68, "PBEsol": 99.77}}, "clean_face's_work_function_eV": {"r²SCAN": 4.72, "RPBE": 4.54, "PBEsol": 4.73}, "work_function_with_the_species_in_r²SCAN_eV": 4.09}, "lines": [{"line": "Pt 4f7/2", "atom": "Pt1", "which_is": "Pt in Pt(MeCp)Me3, bonded to 4 C, and to Si of the surface", "atoms_like_it_with_itself": 1, "bond_lengths_ang": {"C": [2.04, 2.05, 2.11, 2.32], "surface Si": [2.47]}, "height_over_the_clean_face's_outermost_heavy_atom_ang": 2.6, "binding_energy_eV": {"r²SCAN": 73.07, "RPBE": 72.83, "PBEsol": 72.71}, "shifts": [{"from": "free Pt(MeCp)Me3's Pt bonded to 8 C", "eV": {"r²SCAN": -1.21, "RPBE": -1.35, "PBEsol": -1.26}, "initial-state_part_in_r²SCAN_eV": 1.11, "final-state_part_in_r²SCAN_eV": -2.32}], "in_r²SCAN": {"bader_charge_without_and_with_the_hole_e": [0.21, 0.16], "species'_gain_of_bader_electrons_with_the_hole": 0.92, "correction_for_the_hole's_images_already_included_eV": 0.0}}, {"line": "C 1s", "atom": "C2", "which_is": "C in Pt(MeCp)Me3, bonded to H and 2 C, and to Si of the surface", "atoms_like_it_with_itself": 1, "bond_lengths_ang": {"H": [1.1], "C": [1.46, 1.49], "surface Si": [1.97]}, "height_over_the_clean_face's_outermost_heavy_atom_ang": 1.9, "binding_energy_eV": {"r²SCAN": 284.47, "RPBE": 284.47, "PBEsol": 284.53}, "shifts": [{"from": "free Pt(MeCp)Me3's C bonded to H, 2 C and Pt (the one at 290.20 eV in r²SCAN, 1.41, 1.43 and 2.33 Å from its heavy neighbours)", "eV": {"r²SCAN": -1.0, "RPBE": -1.12, "PBEsol": -1.05}, "initial-state_part_in_r²SCAN_eV": 0.88, "final-state_part_in_r²SCAN_eV": -1.88}], "in_r²SCAN": {"bader_charge_without_and_with_the_hole_e": [-0.62, -1.41], "species'_gain_of_bader_electrons_with_the_hole": 0.6, "correction_for_the_hole's_images_already_included_eV": -0.01}}, {"line": "C 1s", "atom": "C3", "which_is": "C in Pt(MeCp)Me3, bonded to H, 2 C and Pt", "atoms_like_it_with_itself": 1, "bond_lengths_ang": {"H": [1.11], "C": [1.38, 1.49], "Pt": [2.32]}, "height_over_the_clean_face's_outermost_heavy_atom_ang": 2.3, "binding_energy_eV": {"r²SCAN": 284.29, "RPBE": 284.29, "PBEsol": 284.38}, "shifts": [{"from": "free Pt(MeCp)Me3's C bonded to H, 2 C and Pt (the one at 290.27 eV in r²SCAN, 1.41, 1.43 and 2.33 Å from its heavy neighbours)", "eV": {"r²SCAN": -1.25, "RPBE": -1.37, "PBEsol": -1.27}, "initial-state_part_in_r²SCAN_eV": 0.9, "final-state_part_in_r²SCAN_eV": -2.15}], "in_r²SCAN": {"bader_charge_without_and_with_the_hole_e": [-0.27, -1.23], "species'_gain_of_bader_electrons_with_the_hole": 0.69, "correction_for_the_hole's_images_already_included_eV": -0.01}}, {"line": "C 1s", "atom": "C4", "which_is": "C in Pt(MeCp)Me3, bonded to 3 H and Pt", "atoms_like_it_with_itself": 1, "bond_lengths_ang": {"H": [1.09, 1.09, 1.09], "Pt": [2.11]}, "height_over_the_clean_face's_outermost_heavy_atom_ang": 4.7, "doubt": "The hole draws much of an electron from the slab, although it lies over 4 Å above the surface. That state may be weak in a spectrum, whose main line would then lie higher.", "binding_energy_eV": {"r²SCAN": 283.15, "RPBE": 283.24, "PBEsol": 283.27}, "shifts": [{"from": "free Pt(MeCp)Me3's C bonded to 3 H and Pt", "eV": {"r²SCAN": -1.45, "RPBE": -1.52, "PBEsol": -1.42}, "initial-state_part_in_r²SCAN_eV": 0.52, "final-state_part_in_r²SCAN_eV": -1.97}], "in_r²SCAN": {"bader_charge_without_and_with_the_hole_e": [-0.1, -1.08], "species'_gain_of_bader_electrons_with_the_hole": 0.88, "correction_for_the_hole's_images_already_included_eV": -0.13}}, {"line": "C 1s", "atom": "C5", "which_is": "C in Pt(MeCp)Me3, bonded to 3 H and Pt", "atoms_like_it_with_itself": 2, "bond_lengths_ang": {"H": [1.09, 1.09, 1.09], "Pt": [2.05]}, "height_over_the_clean_face's_outermost_heavy_atom_ang": 3.2, "binding_energy_eV": {"r²SCAN": 283.95, "RPBE": 283.96, "PBEsol": 283.95}, "shifts": [{"from": "free Pt(MeCp)Me3's C bonded to 3 H and Pt", "eV": {"r²SCAN": -0.59, "RPBE": -0.74, "PBEsol": -0.68}, "initial-state_part_in_r²SCAN_eV": 1.44, "final-state_part_in_r²SCAN_eV": -2.03}], "in_r²SCAN": {"bader_charge_without_and_with_the_hole_e": [-0.12, -1.06], "species'_gain_of_bader_electrons_with_the_hole": 0.73, "range_of_the_like_atoms'_initial-state_shifts_from_this_one_eV": [0.0, 0.34], "correction_for_the_hole's_images_already_included_eV": -0.02}}, {"line": "C 1s", "atom": "C6", "which_is": "C in Pt(MeCp)Me3, bonded to H and 2 C", "atoms_like_it_with_itself": 2, "bond_lengths_ang": {"H": [1.08], "C": [1.38, 1.43]}, "height_over_the_clean_face's_outermost_heavy_atom_ang": 3.0, "binding_energy_eV": {"r²SCAN": 283.96, "RPBE": 283.92, "PBEsol": 284.0}, "shifts": [{"from": "free Pt(MeCp)Me3's C bonded to H, 2 C and Pt (the mean of 2 such atoms, at 289.99 eV in r²SCAN)", "eV": {"r²SCAN": -1.31, "RPBE": -1.47, "PBEsol": -1.38}, "initial-state_part_in_r²SCAN_eV": 0.79, "final-state_part_in_r²SCAN_eV": -2.1}], "in_r²SCAN": {"bader_charge_without_and_with_the_hole_e": [0.07, -1.23], "species'_gain_of_bader_electrons_with_the_hole": 0.74, "correction_for_the_hole's_images_already_included_eV": -0.01}}, {"line": "C 1s", "atom": "C7", "which_is": "C in Pt(MeCp)Me3, bonded to 3 C", "atoms_like_it_with_itself": 1, "bond_lengths_ang": {"C": [1.38, 1.43, 1.49]}, "height_over_the_clean_face's_outermost_heavy_atom_ang": 3.3, "binding_energy_eV": {"r²SCAN": 284.44, "RPBE": 284.4, "PBEsol": 284.5}, "shifts": [{"from": "free Pt(MeCp)Me3's C bonded to 3 C and Pt", "eV": {"r²SCAN": -1.37, "RPBE": -1.52, "PBEsol": -1.45}, "initial-state_part_in_r²SCAN_eV": 0.39, "final-state_part_in_r²SCAN_eV": -1.76}], "in_r²SCAN": {"bader_charge_without_and_with_the_hole_e": [-0.12, -1.24], "species'_gain_of_bader_electrons_with_the_hole": 0.65, "correction_for_the_hole's_images_already_included_eV": -0.03}}, {"line": "C 1s", "atom": "C8", "which_is": "C in Pt(MeCp)Me3, bonded to 3 H and C", "atoms_like_it_with_itself": 1, "bond_lengths_ang": {"H": [1.09, 1.09, 1.09], "C": [1.49]}, "height_over_the_clean_face's_outermost_heavy_atom_ang": 4.0, "doubt": "The hole draws much of an electron from the slab, although it lies over 4 Å above the surface. That state may be weak in a spectrum, whose main line would then lie higher.", "binding_energy_eV": {"r²SCAN": 285.25, "RPBE": 285.28, "PBEsol": 285.2}, "shifts": [{"from": "free Pt(MeCp)Me3's C bonded to 3 H and C", "eV": {"r²SCAN": -0.84, "RPBE": -0.92, "PBEsol": -0.87}, "initial-state_part_in_r²SCAN_eV": 0.56, "final-state_part_in_r²SCAN_eV": -1.4}], "in_r²SCAN": {"bader_charge_without_and_with_the_hole_e": [0.01, -1.14], "species'_gain_of_bader_electrons_with_the_hole": 0.51, "correction_for_the_hole's_images_already_included_eV": -0.14}}, {"line": "Si 2p3/2", "atom": "Si9", "which_is": "surface Si bonded to 4 Ni and Si, and to Pt of the species", "atoms_like_it_with_itself": 1, "bond_lengths_ang": {"Ni": [2.27, 2.46, 2.48, 2.48], "Si": [2.49], "species Pt": [2.47]}, "height_over_the_clean_face's_outermost_heavy_atom_ang": 0.2, "binding_energy_eV": {"r²SCAN": 98.82, "RPBE": 98.96, "PBEsol": 99.1}, "shifts": [{"from": "the substrate's own line", "eV": {"r²SCAN": -0.75, "RPBE": -0.72, "PBEsol": -0.67}, "initial-state_part_in_r²SCAN_eV": -0.66, "final-state_part_in_r²SCAN_eV": -0.09}], "in_r²SCAN": {"bader_charge_without_and_with_the_hole_e": [0.35, -0.45], "correction_for_the_hole's_images_already_included_eV": 0.0}}, {"line": "Si 2p3/2", "atom": "Si10", "which_is": "surface Si bonded to 4 Ni and Si, and to C of the species", "atoms_like_it_with_itself": 1, "bond_lengths_ang": {"Ni": [2.26, 2.35, 2.4, 2.45], "Si": [2.47], "species C": [1.97]}, "height_over_the_clean_face's_outermost_heavy_atom_ang": 0.1, "binding_energy_eV": {"r²SCAN": 99.45, "RPBE": 99.55, "PBEsol": 99.65}, "shifts": [{"from": "the substrate's own line", "eV": {"r²SCAN": -0.11, "RPBE": -0.13, "PBEsol": -0.11}, "initial-state_part_in_r²SCAN_eV": -0.16, "final-state_part_in_r²SCAN_eV": 0.05}], "in_r²SCAN": {"bader_charge_without_and_with_the_hole_e": [0.83, -0.07], "correction_for_the_hole's_images_already_included_eV": 0.0}}], "agreement_of_the_functionals": {"shifts_whose_sign_they_agree_on": 10, "shifts_whose_sign_they_disagree_on": 0, "their_mean_span": "0.11 eV, or 11% of the shifts' mean size"}, "clean_face's_top_atoms'_binding_energies_in_r²SCAN_eV": ["Si bonded to 4 Ni and Si, 0.0 Å deep: 98.99", "Si bonded to 5 Ni, 0.0 Å deep: 99.49", "Si bonded to 6 Ni and Si, 1.7 Å deep: 99.35"], "structure": {"about": "In Å, with z along the outward normal. The atoms with lines are numbered, and the rest of the species and the slab's nearest atoms follow.", "cell_ang": [[10.179, 0.0, 0.0], [0.0, 11.095, 0.0], [0.0, 0.0, 22.0]], "atoms": ["Pt1 0.00 0.00 0.00", "C2 -2.33 -1.48 -0.72", "C3 -1.00 -2.06 -0.36", "C4 -0.09 -0.51 2.05", "C5 -0.06 1.97 0.54", "C6 -1.23 -3.18 0.40", "C7 -2.63 -3.32 0.67", "C8 -3.25 -4.46 1.41", "Si9 -0.05 0.54 -2.41", "Si10 -2.62 -2.09 -2.57", "C -3.28 -2.28 0.05", "H -0.47 -3.89 0.71", "H -4.31 -4.29 1.56", "H -2.77 -4.61 2.38", "H -3.13 -5.39 0.84", "H -4.34 -2.07 0.10", "H -2.48 -0.40 -0.78", "H -0.08 -1.96 -0.98", "H -1.14 -0.70 2.31", "H 0.30 0.29 2.68", "H 0.48 -1.43 2.22", "H -1.13 2.22 0.51", "H 0.47 2.60 -0.17", "H 0.33 2.11 1.54", "C 2.00 0.31 0.16", "H 2.32 1.15 -0.46", "H 2.26 0.50 1.21", "H 2.46 -0.62 -0.19", "Ni -4.29 -3.62 -2.64", "Ni -1.75 2.03 -2.66", "Ni -4.18 -1.08 -4.00", "Ni -1.62 -0.48 -4.04", "Ni -1.74 -4.37 -2.78", "Ni 0.82 2.82 -2.74", "Si -0.74 -2.69 -4.06", "Ni 0.90 -1.10 -4.01", "Si 1.76 1.11 -4.03", "Ni 0.78 -3.61 -2.67", "Ni 3.32 1.97 -2.67", "Si 2.49 -2.20 -2.67", "Si -3.31 -4.58 -4.35", "Si -0.75 2.96 -4.35", "Si -2.56 -1.61 -5.83", "Si 5.04 0.56 -2.63", "Si -0.01 0.02 -5.83", "Si -5.76 -2.72 -4.08"]}, "run_times": ["the ground state of a slab in VASP, in PBEsol and then RPBE and then r²SCAN (106 atoms): 2,827 s on 16 vCPUs (AMD EPYC).", "a core hole of a slab in VASP, in PBEsol and then RPBE and then r²SCAN, 10 runs (106 atoms): 1,453 to 3,527 s each on 16 vCPUs (AMD EPYC, Intel Xeon)."]}